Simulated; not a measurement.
{"formula": "NbIr3Al2", "space_group": "P4/mmm", "property": "electric field gradients and quadrupole couplings", "method": {"name": "r²SCAN", "program": "dft", "known_error": "These runs use's own PAW data, which differ from the ground state's."}, "notes": ["The gradients are for atoms at rest. Vzz is the tensor's principal value of largest size. A coupling is the size of eQVzz/h, for the isotope's tabulated quadrupole moment Q (Stone, IAEA, INDC(NDS)-0833, 2021). A site's number counts its element's sites in the structure's order.", "Spin–orbit coupling is left out, which can move the gradients at and beside Ir. In our tests it moved some heavy elements' by next to nothing, and Bi's in Bi₂Se₃ by over half."], "caution": "Some of these results are doubtful; see the notes after them.", "structure": {"cell": {"a": 2.915, "c": 10.039}, "sites": [["Nb", "1a", 0, 0, 0], ["Ir", "1d", 0.5, 0.5, 0.5], ["Ir", "2h", 0.5, 0.5, 0.1918], ["Al", "2g", 0, 0, 0.3441]], "relaxed_in": "r²SCAN", "starting_structure": "a calculated one from the Alexandria database"}, "values": {"sites": {"Nb": {"Vzz_1e21_V_per_m2": -0.33, "asymmetry": 0.0, "isotope": "93Nb", "quadrupole_coupling_size_MHz": 2.56, "highest_NQR_line_MHz": 0.427}, "Ir1": {"Vzz_1e21_V_per_m2": 6.65, "asymmetry": 0.0, "Vzz_axis": "along c", "isotope": "191Ir", "quadrupole_coupling_size_MHz": 131, "highest_NQR_line_MHz": 65.6}, "Ir2": {"Vzz_1e21_V_per_m2": 3.63, "asymmetry": 0.0, "Vzz_axis": "along c", "isotope": "191Ir", "quadrupole_coupling_size_MHz": 71.7, "highest_NQR_line_MHz": 35.8}, "Al": {"Vzz_1e21_V_per_m2": -0.16, "asymmetry": 0.0, "isotope": "27Al", "quadrupole_coupling_size_MHz": 0.569, "highest_NQR_line_MHz": 0.171}}}, "ground_state": {"method": "r²SCAN", "program": "dft", "energy_above_hull_meV_per_atom": 0, "magnetic_order": "none"}, "notes_on_the_results": {"notes": ["By Löwdin's projections in the DFT code, Ir1's d orbitals hold 8.21 electrons, and dxy + dx²−y² − (dxz + dyz)/2 − dz² is −0.02, with z along the axis of Vzz; Ir2's d orbitals hold 8.05 electrons, and dxy + dx²−y² − (dxz + dyz)/2 − dz² is −0.03, with z along the axis of Vzz. These counts move charge from anions to cations, so they compare only between sites with like neighbours, and to about 0.03 electron. A positive imbalance makes Vzz more positive, but uneven p orbitals, which aren't counted, often outweigh it.", "The gradient at Ir1 and Ir2 is less sure than the known error says.", "At Nb and Al, a coarser mesh of k-points may change the gradient by up to a quarter, or by 0.04 × 10²¹ V/m² where it is small."]}, "run_times": {"this_property": ["r²SCAN single point with electric field gradients (6 atoms, 4,704 k-points): 29 s on 4 vCPUs (Intel Xeon).", "r²SCAN single point with electric field gradients on a coarser k-mesh as a check (6 atoms, 2,312 k-points): 18 s on 4 vCPUs (Intel Xeon).", "r²SCAN single point (6 atoms, 1,014 k-points): 12 s on 4 vCPUs (AMD EPYC).", "Together these used 3.9 vCPU-minutes."]}}